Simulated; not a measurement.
{"formula": "Bi2RuO6", "space_group": "P4_2/mnm", "property": "phonon spectrum", "method": {"name": "harmonic phonons by finite displacements in r²SCAN", "program": "Our DFT code for the forces and phonopy 4.13 for the interpolation, with our own scripts for the force constants and sums", "known_error": "In our tests of r²SCAN, 11 of 136 crystals with a measured structure had an imaginary mode, and in 7 crystals whose lowest mode was at 20i to 73i cm⁻¹, VASP's lay within 9 cm⁻¹ of it."}, "notes": ["Its magnetic state has less symmetry than its space group, as has any distortion that comes with it, which can split modes, and where it makes two kinds of one named point, the softer is listed.", "The electrons are smeared by 0.15 eV, which weakens any anomaly that comes from the Fermi surface.", "The zone's boundary is listed only where a wave doubles the cell.", "r²SCAN can invent an imaginary mode in a magnetic metal: in our test it gave a stable ferromagnet (hcp Co) a large one, in two programs.", "The k-points can move a metal's low modes far: in our tests a denser mesh raised one by half in one metal, and made a large imaginary one real in another.", "The spectrum is that of this magnetic state, and weak moments that the real metal lacks could hide an instability.", "A negative frequency is an imaginary one.", "The vibrations are calculated without spin–orbit coupling, which can shift them with such heavy atoms.", "The remaining notes are on the crystal's structure and ground state.", "Without a U, r²SCAN can turn an insulating oxide or halide with moments into a metal.", "The magnetic orders were compared without spin–orbit coupling, which is strong on Ru, and can change which is lowest.", "r²SCAN can give a metal moments that are too large, or that the real one lacks, and can choose the wrong order."], "caution": "Some of these results are doubtful; see the notes after them.", "values": {"has_imaginary_modes": null, "highest_frequency_cm-1": 649, "optical_frequencies_at_gamma_cm-1": [36, 39, 71, 78, 78, 83, 112, 112, 118, 121, 126, 153, 162, 162, 162, 165, 167, 177, 195, 195, 234, 243, 260, 268, 280, 314, 318, 320, 327, 328, 331, 332, 352, 360, 391, 394, 395, 402, 424, 437, 448, 457, 462, 463, 471, 474, 526, 560, 595, 601, 623], "frequencies_at_zone_boundary_cm-1": {"R": [-25, 4, 71, 71, 73, 74, 82, 84, 98, 99, 99, 100, 118, 122, 140, 140, 152, 158, 173, 175, 188, 191, 192, 194, 254, 263, 266, 271, 292, 297, 316, 317, 330, 331, 356, 359, 364, 370, 400, 407, 425, 428, 430, 432, 484, 489, 527, 530, 530, 533, 536, 537, 592, 602], "M": [29, 31, 48, 48, 57, 60, 91, 96, 117, 118, 136, 140, 143, 149, 149, 153, 156, 157, 176, 182, 182, 187, 187, 189, 258, 268, 269, 273, 311, 316, 318, 322, 333, 340, 344, 346, 348, 349, 403, 404, 405, 424, 425, 439, 456, 463, 471, 478, 479, 484, 574, 579, 623, 631], "Z": [31, 31, 35, 35, 78, 78, 91, 93, 93, 96, 118, 118, 121, 122, 122, 125, 152, 154, 163, 166, 199, 206, 216, 218, 248, 261, 263, 273, 309, 309, 319, 325, 341, 344, 345, 346, 392, 396, 404, 411, 418, 418, 425, 426, 434, 437, 475, 484, 486, 495, 579, 580, 616, 619], "A": [35, 36, 50, 50, 87, 89, 102, 102, 118, 118, 130, 131, 143, 143, 143, 144, 149, 150, 167, 167, 180, 182, 203, 204, 269, 270, 273, 279, 280, 288, 295, 310, 332, 336, 357, 358, 372, 374, 399, 409, 417, 424, 432, 435, 442, 446, 473, 477, 479, 486, 573, 578, 628, 628], "X": [62, 62, 73, 74, 74, 78, 82, 90, 99, 99, 102, 105, 123, 126, 145, 150, 152, 164, 166, 169, 193, 193, 200, 200, 249, 263, 287, 290, 297, 298, 314, 316, 337, 338, 343, 349, 377, 388, 396, 408, 414, 420, 420, 426, 495, 504, 516, 517, 528, 533, 537, 540, 591, 604]}, "dispersion_cm-1": {"(ζ, 0, 0)": {"ζ = 0": [0, 0, 0, 36, 39, 71, 78, 78, 83, 112, 112, 118, 121, 126, 153, 162, 162, 162, 165, 167, 177, 195, 195, 234, 243, 260, 268, 280, 314, 318, 320, 327, 328, 331, 332, 352, 360, 391, 394, 395, 402, 424, 437, 448, 457, 462, 463, 471, 474, 526, 560, 595, 601, 623], "ζ = 1/4*": [38, 55, 56, 61, 62, 76, 87, 90, 94, 95, 97, 117, 121, 126, 140, 161, 162, 166, 167, 172, 185, 191, 197, 222, 243, 260, 275, 284, 307, 312, 315, 319, 335, 340, 345, 349, 358, 395, 398, 404, 417, 424, 435, 441, 453, 463, 479, 491, 497, 534, 549, 580, 603, 617], "ζ = 1/2": [62, 62, 73, 74, 74, 78, 82, 90, 99, 99, 102, 105, 123, 126, 145, 150, 152, 164, 166, 169, 193, 193, 200, 200, 249, 263, 287, 290, 297, 298, 314, 316, 337, 338, 343, 349, 377, 388, 396, 408, 414, 420, 420, 426, 495, 504, 516, 517, 528, 533, 537, 540, 591, 604]}, "(ζ, ζ, 0)": {"ζ = 0": [0, 0, 0, 36, 39, 71, 78, 78, 83, 112, 112, 118, 121, 126, 153, 162, 162, 162, 165, 167, 177, 195, 195, 234, 243, 260, 268, 280, 314, 318, 320, 327, 328, 331, 332, 352, 360, 391, 394, 395, 402, 424, 437, 448, 457, 462, 463, 471, 474, 526, 560, 595, 601, 623], "ζ = 1/12*": [-7, 19, 34, 36, 49, 74, 78, 80, 84, 104, 112, 118, 119, 129, 146, 163, 163, 163, 165, 166, 179, 194, 195, 232, 239, 261, 270, 280, 314, 319, 319, 320, 330, 334, 337, 352, 360, 390, 395, 398, 415, 424, 437, 439, 447, 463, 469, 474, 481, 530, 557, 591, 599, 618], "ζ = 1/4*": [27, 33, 46, 70, 72, 78, 87, 90, 94, 98, 104, 114, 115, 126, 144, 156, 162, 163, 169, 172, 183, 187, 196, 214, 242, 263, 275, 287, 298, 314, 317, 318, 340, 340, 343, 350, 360, 384, 399, 402, 418, 426, 428, 431, 463, 465, 477, 490, 517, 523, 527, 579, 581, 620], "ζ = 1/2": [29, 31, 48, 48, 57, 60, 91, 96, 117, 118, 136, 140, 143, 149, 149, 153, 156, 157, 176, 182, 182, 187, 187, 189, 258, 268, 269, 273, 311, 316, 318, 322, 333, 340, 344, 346, 348, 349, 403, 404, 405, 424, 425, 439, 456, 463, 471, 478, 479, 484, 574, 579, 623, 631]}, "(0, 0, ζ)": {"ζ = 0": [0, 0, 0, 36, 39, 71, 78, 78, 83, 112, 112, 118, 121, 126, 153, 162, 162, 162, 165, 167, 177, 195, 195, 234, 243, 260, 268, 280, 314, 318, 320, 327, 328, 331, 332, 352, 360, 391, 394, 395, 402, 424, 437, 448, 457, 462, 463, 471, 474, 526, 560, 595, 601, 623], "ζ = 1/4*": [19, 19, 37, 38, 50, 78, 78, 81, 90, 110, 115, 115, 122, 125, 138, 143, 157, 158, 162, 166, 193, 200, 202, 229, 245, 262, 265, 277, 312, 312, 316, 326, 339, 341, 341, 353, 360, 393, 400, 401, 411, 421, 431, 438, 445, 452, 470, 477, 480, 512, 569, 588, 609, 622], "ζ = 1/2": [31, 31, 35, 35, 78, 78, 91, 93, 93, 96, 118, 118, 121, 122, 122, 125, 152, 154, 163, 166, 199, 206, 216, 218, 248, 261, 263, 273, 309, 309, 319, 325, 341, 344, 345, 346, 392, 396, 404, 411, 418, 418, 425, 426, 434, 437, 475, 484, 486, 495, 579, 580, 616, 619]}}, "density_of_states": {"bin_width_cm-1": 40, "percent_of_modes": [1, 9, 12, 9, 11, 2, 7, 7, 9, 4, 11, 4, 5, 3, 3, 3, 0], "percent_imaginary": "<0.1"}, "mean_frequency_cm-1": null, "zero_point_energy_meV_per_atom": null, "vibrational_entropy_J_per_K_mol_atoms": null, "isochoric_heat_capacity_J_per_K_mol_atoms": null}, "structure": {"cell": {"a": 4.973, "c": 10.072}, "sites": [["Bi", "4e", 0, 0, 0.3338], ["Ru", "2a", 0, 0, 0], ["O", "4f", 0.2779, 0.2779, 0], ["O", "8j", 0.318, 0.318, 0.3528]], "relaxed_in": "r²SCAN", "starting_structure": "a calculated one from the Alexandria database"}, "ground_state": {"method": "r²SCAN", "program": "our DFT code", "energy_above_hull_meV_per_atom": 67, "magnetic_order": "antiferromagnetic"}, "notes_on_the_results": {"notes": ["The force constants are from frozen waves at 6 distinct wavevectors, on a superlattice that is at least 9 Å across. The softest waves were calculated again with more k-points. One more wave was calculated, where the interpolation was imaginary. One further wave was calculated apart, and the interpolation doesn't use it.", "It isn't settled whether any mode is imaginary. The lowest calculated mode is 25i cm⁻¹ at R. That mode's stiffness is within the calculation's noise of zero. It has 67% of its kinetic energy on O, 22% on Bi and 11% on Ru, and moves the atoms mostly perpendicular to c. O moves furthest.", "The sums over the modes don't count as values, since they need every mode to be real, which is in doubt. With every imaginary mode taken as a real one of the same size, the sums over the zone give a mean frequency of 281 cm⁻¹, a zero-point energy of 52.2 meV per atom, and at 298 K an entropy of 25.2 and a heat capacity of 20.8 J/(K·mol of atoms).", "It's calculated as a metal, without LO–TO splitting, so if the real crystal has a gap, the top of each band of modes may be too low.", "The forces are those of its calculated antiferromagnetic order at 0 K.", "The dispersion's lines are in the reciprocal axes of the conventional cell, and run from Γ up to the wave that doubles the primitive cell. A point with * is interpolated, which is least sure for the lowest branches, and can make a real mode imaginary. On a superlattice under 10 Å across, a low mode with * can be off by half or more, as one was in our test of HfVGe. The moments make some equivalent directions unlike. Each line is only one of those, and its indices don't say which. Here the interpolation may well make the lowest modes too soft.", "The remaining notes are on the crystal's structure and ground state.", "The crystal lies 67 meV per atom above another structure of this formula, one built by analogy with a form of Bi₂WO₆, in space group C2/m."]}, "run_times": {"this_property": ["Our DFT code, r²SCAN single point, 97 runs (spin-polarised): from 34 s (36 atoms, 72 k-points) to 8.9 min (72 atoms, 96 k-points) on 16 vCPUs (AMD EPYC), summing to 4.7 h.", "Our DFT code, r²SCAN single point, 23 runs (144 atoms, spin-polarised): from 8.3 min (24 k-points) to 13 min (3×3×3 k-mesh) on 32 vCPUs (AMD EPYC), summing to 3.9 h.", "phonopy, phonon spectrum and thermal properties from given force constants (18 atoms): 2 s on 4 vCPUs (Intel Xeon).", "phonopy, phonon density of states from given force constants (18 atoms): 2 s on 4 vCPUs (Intel Xeon).", "phonopy, phonon dispersion from given force constants (18 atoms): 2 s on 4 vCPUs (Intel Xeon).", "Together these used 201 vCPU-hours."]}}